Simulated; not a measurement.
{"formula": "Pd5B2", "space_group": "C2/c", "property": "vacancy", "of": {"defect": "B vacancy", "charge": 0}, "method": {"name": "r²SCAN supercell, relaxed in a fixed cell", "program": "dft", "known_error": "In 25 pure metals the vacancy's energy was 0.3 eV from the measured one on average and up to 1.1 eV off; no alloy or metallic compound was checked, and of magnetic compounds only two oxides, whose O vacancies were 0.3 and 0.9 eV too high."}, "notes": ["It is in a supercell of 84 atoms that repeats every 10.9 Å.", "In the compound the chemical potential of B is at most its element's, and wherever it is lower, the vacancy costs less by as much."], "structure": {"cell": {"a": 12.866, "b": 4.96, "c": 5.492, "beta": 97.11}, "sites": [["Pd", "4e", 0, 0.0689, 0.25], ["Pd", "8f", 0.0962, 0.4089, 0.9193], ["Pd", "8f", 0.2121, 0.0708, 0.3149], ["B", "8f", 0.1144, 0.2014, 0.5782]], "relaxed_in": "r²SCAN", "starting_structure": "a measured one from the Crystallography Open Database"}, "values": {"formation_energy_with_its_atom_put_in_its_element_eV": 0.84, "the_same_with_no_atom_moved_eV": 0.98, "element_as": "α-rhombohedral B (space group R-3m)", "change_of_net_moment_muB": 0.0}, "ground_state": {"method": "r²SCAN", "program": "dft", "energy_above_hull_meV_per_atom": 8, "magnetic_order": "none"}, "notes_on_the_results": {"notes": ["Relaxing moves the nearest atoms: 7 Pd by under 0.01 Å on average.", "A learned potential (PET-OMat) gave DFT its first guess, and found no other low minimum by pushing the atoms around this vacancy."]}, "run_times": {"this_property": ["The learned potential PET-OMat, relaxations of a supercell with a vacancy (83 atoms, 1 defect position): 40 s on 16 vCPUs (Intel Xeon).", "r²SCAN relaxation in a fixed cell, 2 runs (16 k-points, 4 steps): 1.8 min (83 atoms) and 2.1 min (84 atoms) on 16 vCPUs (AMD EPYC).", "r²SCAN single point, 4 runs (83 atoms): from 98 s (16 k-points) to 8.9 min (150 k-points) on 16 vCPUs (AMD EPYC), summing to 16 min.", "r²SCAN single point, 2 runs (14 atoms): 10 s (96 k-points) and 62 s (900 k-points) on 4 vCPUs (Intel Xeon 6975P-C).", "Together these used 5.6 vCPU-hours.", "Its runs, timed or not, include those on the perfect crystal, but not any shared ones behind its element's energy."]}}